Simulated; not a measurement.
{"formula": "Ca5PaN5", "space_group": "C2/m", "property": "spin–orbit splittings at the band edges", "method": {"name": "r²SCAN with spin–orbit coupling", "program": "dft", "known_error": "In our tests on 11 semiconductors with no atom heavier than tellurium, r²SCAN's split-off energies were typically 5% under the measured ones (in Carrier and Wei, arXiv:cond-mat/0403409), while its gaps are usually too narrow, and its spin splittings have had only one test against measurement (Sakano et al., arXiv:1205.3005)."}, "notes": ["The bands, and so the gap, were made self-consistent with spin–orbit coupling, with no atom moved.", "The remaining notes are on the crystal's structure and ground state.", "Few compounds of Pa have been made, so a missing competing phase is likelier than usual.", "With spin–orbit coupling a gap in r²SCAN is usually too narrow, so it needn't be nearer the real one than the gap without."], "caution": "The crystal's structure or ground state is in some doubt; see the notes after the results.", "values": {"r²SCAN_gap_without_the_coupling_eV": 0.17, "r²SCAN_gap_with_the_coupling_eV": 0.0}, "structure": {"cell": {"a": 11.351, "b": 4.898, "c": 6.973, "beta": 108.49}, "sites": [["Ca", "2a", 0, 0, 0], ["Ca", "4i", 0.3084, 0, 0.1728], ["Ca", "4i", 0.3224, 0, 0.6429], ["Pa", "2c", 0, 0, 0.5], ["N", "2d", 0, 0.5, 0.5], ["N", "4i", 0.1472, 0, 0.3342], ["N", "4i", 0.1556, 0, 0.8152]], "relaxed_in": "r²SCAN", "starting_structure": "a calculated one from the Alexandria database"}, "ground_state": {"method": "r²SCAN", "program": "dft", "energy_above_hull_meV_per_atom": 33, "magnetic_order": "none"}, "notes_on_the_results": {"notes": ["With the coupling any gap is under 0.05 eV in this functional, so there are no band edges to tell of.", "HSE06 with the coupling keeps a gap, of 0.61 eV.", "The remaining notes are on the crystal's structure and ground state.", "In r²SCAN, a gap as narrow as this crystal's is often half the real one, or less.", "Spin–orbit coupling takes the ground state's density of states at the Fermi level from 0.00 to 0.04 per eV per atom."]}, "run_times": {"this_property": ["r²SCAN+SOC single point with band energies (11 atoms, 100 k-points, with a search for the band edges over many further k-points): 28 s on 16 vCPUs (Intel Xeon)."]}}